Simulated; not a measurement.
{"formula": "Ca10V3O12(PO4)3F2", "space_group": "P-6", "property": "surface energy and band edges", "of": {"face": "(1 0 -1 0)", "terminations": ["half a plane of Ca, with 2 O at 0.18 Å beneath it as cut", "half a plane of Ca, with O at 0.49 Å beneath it as cut"]}, "method": {"name": "r²SCAN on a slab", "program": "dft"}, "notes": ["The cut leaves half of one plane on each side, and a face that ends in a whole plane can have very different values.", "The cut breaks 19.7 Ca–O (2.31 to 2.82 Å) and 1.5 Ca–F (2.35 Å) bonds per nm², besides 1.5 Ca–O (3.06 Å) contacts, for the two new faces together.", "The slab's two sides differ, so its energy and stress are their means, and any pair of numbers is in the order of the terminations.", "The slab is bare and stoichiometric. A learned potential (PET-OMat) chose its cut and starting positions, from which r²SCAN relaxed it, with its middle held.", "The remaining notes are on the crystal's structure and ground state.", "In our tests on thirteen oxides of pentavalent V, the gap in r²SCAN was from 13% narrower than the measured one to 30% wider, and more often wider."], "caution": "Some of these results are doubtful; see the notes after them.", "structure": {"cell": {"a": 9.568, "c": 6.893}, "sites": [["Ca", "2g", 0, 0, 0.2507], ["Ca", "2h", "1/3", "2/3", 0.255], ["Ca", "3j", 0.4183, 0.0902, 0], ["Ca", "3k", 0.4203, 0.3217, 0.5], ["V", "3j", 0.0618, 0.6993, 0], ["P", "3k", 0.043, 0.3036, 0.5], ["O", "3j", 0.1826, 0.1577, 0], ["O", "3j", 0.1955, 0.4649, 0], ["O", "3k", 0.0731, 0.8657, 0.5], ["O", "3k", 0.1633, 0.4853, 0.5], ["O", "6l", -0.0023, 0.5746, 0.1947], ["O", "6l", 0.3185, 0.0682, 0.3204], ["F", "1e", "2/3", "1/3", 0], ["F", "1f", "2/3", "1/3", 0.5]], "relaxed_in": "r²SCAN", "starting_structure": "a calculated one from the Materials Project", "slab": {"atoms": 126, "thickness_A": 24.9, "surface_cell": {"a": 6.89, "b": 9.57, "gamma": 90.0}}}, "values": {"mean_surface_energy_J_per_m2": null, "ionisation_energy_eV": null, "electron_affinity_eV": null}, "ground_state": {"method": "r²SCAN", "program": "dft", "energy_above_hull_meV_per_atom": 4, "magnetic_order": "none"}, "notes_on_the_results": {"notes": ["More than 3.5 Å below the face, neighbouring atoms move 0.6 Å against each other as the slab relaxes, so it may no longer be a piece of this crystal. So its figures are unreliable, and none is given as a value."], "on_the_method": {"known_error": "None applies, since it gives no value."}}, "run_times": {"this_property": ["The learned potential PET-OMat, first guess at the structure, which DFT may not use (42 atoms): 11 s on 4 vCPUs (AMD EPYC).", "The learned potential PET-OMat, screening and relaxations of candidate slabs, 4 runs: from 2.7 min (at most 128 atoms, 1 face) to 14 min (at most 200 atoms, 7 faces) on 16 vCPUs (AMD EPYC), summing to 28 min.", "r²SCAN single point, 11 runs (cell with vacuum): from 15 s (84 atoms, 4 k-points) to 3.5 min (126 atoms, 9 k-points) on 16 vCPUs, summing to 15 min.", "r²SCAN single point, 3 runs (42 atoms): from 38 s (3×3×3 k-mesh) to 93 s (30 k-points) on 4 vCPUs (Intel Xeon), summing to 3.1 min.", "r²SCAN relaxation in a fixed cell, 6 runs (cell with vacuum): from 33 s (84 atoms, 4 k-points, 6 steps) to 3.5 min (126 atoms, 6 k-points, 10 steps) on 16 vCPUs (Intel Xeon), summing to 13 min.", "r²SCAN single point with band energies, 3 runs (126 atoms, cell with vacuum): from 1.8 min (9 k-points, bands at 6 k-points) to 7.1 min (9 k-points, bands at 17 k-points) on 16 vCPUs (Intel Xeon), summing to 13 min.", "r²SCAN single point with band energies, 2 runs (42 atoms, bands at 1 k-point): 26 s (12 k-points) and 38 s (3×3×3 k-mesh) on 4 vCPUs (Intel Xeon).", "HSE06 single point with band energies (42 atoms, 12 k-points, bands at 4 k-points): 91 s on 16 vCPUs (Intel Xeon).", "HSE06 single point, 2 runs (84 atoms, 4 k-points, cell with vacuum): 2.9 to 4.2 min each on 16 vCPUs (Intel Xeon).", "Together these used 21 vCPU-hours.", "These runs were for 3 cuts of its faces together."]}}